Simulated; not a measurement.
{"formula": "Y3GaTe6", "space_group": "Cmc2_1", "property": "relaxed structure and formation energy", "method": {"name": "r²SCAN+rVV10", "program": "dft"}, "notes": ["A learned potential took the relaxation's first steps, and DFT finished it. No distortion of lower symmetry was looked for, except any that an order of spins or orbitals brings, so the crystal may be unstable against one.", "The values with spin–orbit coupling rest on a further run, with no atom moved. All the others leave it out.", "The hull is built from a list of measured and predicted phases of these elements, in the same method. Most of those were relaxed by a learned potential and then loosely by DFT, which in a few left the potential's cell as it was.", "In our tests the cohesive energies of 22 transition metals missed by 0.4 eV per atom on average, and a compound carries its elements' errors in proportion.", "A label such as Y1 counts that element's sites, in the structure's order.", "The formation energy is relative to hcp Y (ferromagnetic in r²SCAN+rVV10, unlike the real metal; the moments lower that metal by about 40 meV per Y atom), α-Ga and trigonal Te.", "Our list of phases has no other structure of this formula, so none was compared.", "Without spin–orbit coupling, a narrow gap in r²SCAN+rVV10 of a compound of Sb, Te, Hg or Tl can be too wide as well as too narrow.", "With spin–orbit coupling a gap in r²SCAN+rVV10 is usually too narrow, so it needn't be nearer the real one than the gap without."], "caution": "Some of these results are doubtful; see the notes after them.", "structure": {"cell": {"a": 12.056, "b": 14.832, "c": 7.184}, "sites": [["Y", "4a", 0, 0.0938, 0], ["Y", "8b", 0.1809, 0.4034, 0.1126], ["Ga", "4a", 0, 0.295, 0.6459], ["Te", "4a", 0, 0.2789, 0.2848], ["Te", "4a", 0, 0.4597, 0.7949], ["Te", "8b", 0.1641, 0.0395, 0.3036], ["Te", "8b", 0.1696, 0.2305, 0.8319]], "relaxed_in": "r²SCAN+rVV10", "before_relaxation": {"source": "a calculated one from the Alexandria database", "space_group": "Cmc2_1", "cell": {"a": 12.115, "b": 14.98, "c": 7.255}, "sites": [["Y", "4a", 0, 0.0939, 0], ["Y", "8b", 0.1811, 0.4033, 0.1112], ["Ga", "4a", 0, 0.2956, 0.6439], ["Te", "4a", 0, 0.2788, 0.2802], ["Te", "4a", 0, 0.4608, 0.7944], ["Te", "8b", 0.1641, 0.0381, 0.3029], ["Te", "8b", 0.1699, 0.2306, 0.8333]]}}, "values": {"formation_energy_eV_per_atom": -1.311, "energy_above_hull_meV_per_atom": 48, "cohesive_energy_eV_per_atom": 4.42, "band_gap_eV": 0.97, "gap_is_direct": false, "least_direct_gap_eV": 1.12, "density_g_per_cm3": 5.7, "volume_Å3_per_atom": 32.12, "magnetic_order": "none", "formation_energy_with_spin_orbit_eV_per_atom": -1.302, "band_gap_with_spin_orbit_eV": 0.82, "least_direct_gap_with_spin_orbit_eV": 0.99, "dimensions_of_bonding": 3, "is_polar": true, "nearest_neighbours_Å": {"Ga–Te": 2.61, "Y–Te": 3.02}, "neighbours": {"Y1 and Y2": "7 Te at 3.02 to 3.42 Å", "Ga": "4 Te (1 at 2.61, 2 at 2.62 and 1 at 2.67 Å) [GaTe₄ tetrahedron, angles 97 to 119°]", "Te1 and Te4": "1 Ga at 2.61 to 2.62 Å and 3 Y at 3.11 to 3.42 Å", "Te2": "1 Ga at 2.67 Å and 4 Y (2 at 3.25 and 2 at 3.27 Å)", "Te3": "4 Y at 3.02 to 3.13 Å"}, "shortest_distances_of_other_pairs_Å": {"Y–Ga": 3.92}, "lowest_mixture_of_other_formulas": [{"formula": "Y2Te3", "space_group": "Fddd", "share_of_atoms": 0.75, "formation_energy_eV_per_atom": -1.685, "structure_is_from": "the Materials Project"}, {"formula": "Ga2Te3", "space_group": "Cc", "share_of_atoms": 0.25, "formation_energy_eV_per_atom": -0.382, "structure_is_from": "the Materials Project"}], "energy_above_that_mixture_meV_per_atom": 48}, "notes_on_the_results": {"notes": ["Through its 7 Te, Y1 shares edges with 8 Y and 1 Ga, and corners with 2 Y and 1 Ga. Through its 7 Te, Y2 shares a face with 1 Y, edges with 5 Y and 1 Ga, and corners with 5 Y and 3 Ga. Through its 4 Te, Ga shares edges with 3 Y, and corners with 7 Y.", "The relaxed crystal is itself among the listed phases, one built by analogy with a form of Y₃GaS₆.", "No moments survive from a start with parallel spins.", "The band gap is indirect, from the zone-boundary point k = (0, 1, 0) to a point near k = (0, 0, 0.32). The least direct gap lies at the zone-boundary point k = (0, 1, 0). Here k is in the reciprocal axes of the conventional cell.", "Its band edges weren't searched for again with spin–orbit coupling, so its gap with that may be too wide."], "on_the_method": {"known_error": "On compounds with a large volume per atom in our tests, it missed measured formation enthalpies by 0.06 eV per atom and volumes by 1.7% on average. Its competing phases and elements may have used any of our builds. Put on one zero, their energies agreed within 0.13 meV per atom in nine of ten, but about one magnetic run in fifty ended in another state."}}, "run_times": {"relaxation_and_ground_state": ["The learned potential PET-MAD, first guess at the structure, which DFT may not use (20 atoms): 10 s on 4 vCPUs (Intel Xeon).", "r²SCAN+rVV10 single point, 2 runs (20 atoms): 21 s (24 k-points) and 47 s (16 k-points, spin-polarised) on 4 vCPUs (AMD EPYC).", "r²SCAN+rVV10 single point (20 atoms, 72 k-points): 17 s on 16 vCPUs (AMD EPYC).", "r²SCAN+rVV10 relaxation (20 atoms, 16 k-points, 5 steps): 19 s on 16 vCPUs (AMD EPYC).", "r²SCAN+rVV10 single point with band energies, 3 runs (20 atoms, 48 k-points): from 15 s (bands at 6 k-points) to 37 s (bands at 57 k-points) on 16 vCPUs (AMD EPYC), summing to 78 s.", "r²SCAN+rVV10+SOC single point with band energies (20 atoms, 24 k-points, bands at 12 k-points): 59 s on 16 vCPUs (AMD EPYC).", "Together these used 51 vCPU-minutes."]}}